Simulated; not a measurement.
{"formula": "La6Ge2SbTe3", "space_group": "C2/m", "property": "plasma frequency and Fermi velocity", "method": {"name": "r²SCAN+rVV10", "program": "The DFT code and BoltzTraP2 26.3.1", "known_error": "In our tests on 28 metals, its plasma frequencies missed the measured ones by 13% in the median and were mostly too high, most of all in the magnets Fe and FeSn, at 1.7 and 2.6 times the measured."}, "notes": ["BoltzTraP2 interpolated the bands from 144 irreducible k-points. The sums over the Fermi surface are at 300 K, without spin–orbit coupling. The plasma frequency is Drude's, unscreened. All electrons are taken to have one mean free path λ, which isn't calculated. Correlations that make electrons heavier are left out."], "structure": {"cell": {"a": 19.842, "b": 4.516, "c": 9.146, "beta": 103.83}, "sites": [["La", "4i", 0.1669, 0, 0.1038], ["La", "4i", 0.1727, 0, 0.5693], ["La", "4i", 0.4914, 0, 0.75], ["Ge", "4i", 0.3329, 0, 0.6665], ["Sb", "2a", 0, 0, 0], ["Te", "2c", 0, 0, 0.5], ["Te", "4i", 0.3361, 0, 0.1667]], "relaxed_in": "r²SCAN+rVV10", "starting_structure": "a calculated one from the Alexandria database"}, "values": {"plasma_frequency_eV": 2.57, "rms_fermi_velocity_1e5_m_per_s": 6.04, "resistivity_times_mean_free_path_1e-16_ohm_m2": 46.3, "lowest_plasma_frequency_eV": 2.21, "highest_plasma_frequency_eV": 2.84, "resistivity_times_mean_free_path_along_best_axis_1e-16_ohm_m2": 39.3, "resistivity_times_mean_free_path_along_worst_axis_1e-16_ohm_m2": 60.2}, "ground_state": {"method": "r²SCAN+rVV10", "program": "dft", "energy_above_hull_meV_per_atom": 0, "magnetic_order": "none"}, "notes_on_the_results": {"notes": ["The plasma frequency is 2.84 eV along b, 2.63 normal to the ab plane and 2.21 along a, with a root mean square of 2.57. On their own k-mesh, these sums have 0.23 states per eV and atom at the Fermi level.", "The resistivity times λ is 39.3 × 10⁻¹⁶ Ω m² along b, 44.0 at 5° from the normal to the ab plane and 60.2 at 5° from a, with a harmonic mean of 46.3."]}, "run_times": {"this_property": ["r²SCAN+rVV10 single point with band energies, 3 runs (12 atoms, 135 k-points): from 21 s (bands at 58 k-points) to 39 s (bands at 320 k-points) on 16 vCPUs (AMD EPYC), summing to 89 s.", "BoltzTraP2, band interpolation and Boltzmann transport, 2 runs (12 atoms, 3 bands): 2 s (144 irreducible k-points) and 4 s (58 irreducible k-points) on 4 vCPUs (AMD EPYC).", "Together these used 24 vCPU-minutes."]}}